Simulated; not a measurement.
{"formula": "RuMo2Se4", "space_group": "P-1", "property": "Seebeck coefficient against doping and temperature", "of": {"carriers": "electrons"}, "method": {"name": "Boltzmann equation at a constant relaxation time, on r²SCAN's bands with spin–orbit coupling", "program": "The DFT code and BoltzTraP2 26.3.1", "known_error": "In our tests on 18 doped crystals with gaps under 1 eV in r²SCAN, it missed 76 measured coefficients by 24 μV/K in the median, and nine in ten by under 100."}, "notes": ["BoltzTraP2 interpolated the bands from 395 k-points that symmetry leaves distinct, and misses further points near the edges by about 1 meV.", "Each mass is that of one parabolic band with as many electrons and the same conductivity or Seebeck coefficient. Those are of the electrons alone, and count the undoped crystal's own among them.", "The values without an axis are for grains of all orientations side by side. In so low a symmetry the axes are the conductivity's principal ones, which are found anew at each doping and temperature.", "While one sign of carrier conducts, the coefficient depends on how the relaxation time changes with energy, and not on its length. The second set of values has scattering in proportion to the density of states, which in doped crystals missed measurements by more, nearly always falling short, and sometimes had the wrong sign.", "Doping only moves the Fermi level in the static crystal's bands, which is crude at 10²¹ per cm³. Phonon drag and polarons are left out, and whether the crystal can be so doped or so heated isn't calculated."], "caution": "Some of these results are doubtful; see the notes after them.", "values": {"net_doping_per_cm3": [1e+18, 1e+19, 1e+20, 1e+21], "seebeck_coefficient_microvolt_per_K": {"300 K": [-500, -306, -139, -59], "600 K": [-401, -421, -239, -93], "900 K": [-57, -247, -288, -118]}, "seebeck_coefficient_with_scattering_by_density_of_states_microvolt_per_K": {"300 K": [-423, -231, -71, -12], "600 K": [-300, -330, -148, -31], "900 K": [-10, -167, -203, -57]}, "seebeck_coefficient_by_axis_microvolt_per_K": {"best conducting": {"300 K": [-495, -300, -129, -40], "600 K": [-438, -402, -217, -77], "900 K": [-113, -282, -270, -107]}, "second": {"300 K": [-506, -313, -154, -76], "600 K": [-428, -450, -268, -105], "900 K": [-34, -271, -308, -123]}, "third": {"300 K": [-528, -335, -171, -78], "600 K": [-157, -454, -278, -118], "900 K": [51, -72, -312, -142]}}, "conductivity_over_relaxation_time_1e18_per_ohm_m_s": {"300 K": [0.038, 0.37, 3.3, 19], "600 K": [0.04, 0.27, 2.5, 17], "900 K": [0.29, 0.36, 1.9, 14]}, "conductivity_over_relaxation_time_by_axis_1e18_per_ohm_m_s": {"best conducting": {"300 K": [0.077, 0.75, 6.4, 27], "600 K": [0.069, 0.49, 4.4, 24], "900 K": [0.42, 0.55, 3.1, 21]}, "second": {"300 K": [0.03, 0.29, 2.6, 23], "600 K": [0.035, 0.24, 2.3, 20], "900 K": [0.29, 0.36, 2.0, 17]}, "third": {"300 K": [0.0078, 0.078, 0.78, 6.9], "600 K": [0.015, 0.075, 0.74, 6.5], "900 K": [0.16, 0.16, 0.68, 5.9]}}, "undoped_seebeck_coefficient_microvolt_per_K": {"300 K": -79, "600 K": -40, "900 K": -30}, "undoped_seebeck_coefficient_with_scattering_by_density_of_states_microvolt_per_K": {"300 K": 21, "600 K": 30, "900 K": 11}, "undoped_seebeck_coefficient_by_axis_microvolt_per_K": {"best conducting": {"300 K": -204, "600 K": -109, "900 K": -85}, "second": {"300 K": 40, "600 K": 17, "900 K": 3}, "third": {"300 K": 207, "600 K": 76, "900 K": 57}}, "undoped_conductivity_over_relaxation_time_1e18_per_ohm_m_s": {"300 K": 5.8e-05, "600 K": 0.028, "900 K": 0.29}, "undoped_conductivity_over_relaxation_time_by_axis_1e18_per_ohm_m_s": {"best conducting": {"300 K": 0.0001, "600 K": 0.045, "900 K": 0.42}, "second": {"300 K": 4.7e-05, "600 K": 0.026, "900 K": 0.29}, "third": {"300 K": 2.5e-05, "600 K": 0.014, "900 K": 0.16}}, "undoped_carriers_of_each_sign_per_cm3": {"300 K": 800000000000000.0, "600 K": 5.5e+17, "900 K": 7.6e+18}, "fermi_level_above_the_conduction_band_bottom_eV": {"300 K": [-0.08, -0.02, 0.06, 0.2], "600 K": [-0.23, -0.12, 0.01, 0.18], "900 K": [-0.27, -0.23, -0.07, 0.16]}, "conductivity_mass_in_electron_masses": {"300 K": [0.74, 0.75, 0.86, 1.5], "600 K": [1.0, 1.1, 1.1, 1.7], "900 K": [1.4, 1.4, 1.5, 1.9]}, "seebeck_mass_in_electron_masses": {"300 K": [1.1, 1.1, 1.2, 2.0], "600 K": [1.4, 1.4, 1.4, 1.7], "900 K": [1.5, 1.5, 1.5, 1.5]}, "highest_power_factor_over_relaxation_time_1e10_W_per_m_K2_s": {"300 K": 7.3, "600 K": 18, "900 K": 24}, "doping_at_that_power_factor_per_cm3": {"300 K": 6e+20, "600 K": 4e+20, "900 K": 5e+20}, "seebeck_coefficient_at_that_power_factor_microvolt_per_K": {"300 K": -73, "600 K": -147, "900 K": -174}, "with_a_coefficient_of_at_least_100_microvolt_per_K": {"highest_power_factor_over_relaxation_time_1e10_W_per_m_K2_s": {"300 K": 6.6}, "doping_at_that_power_factor_per_cm3": {"300 K": 2e+20}, "seebeck_coefficient_at_that_power_factor_microvolt_per_K": {"300 K": -101}}, "gap_of_these_bands_eV": 0.53}, "structure": {"cell": {"a": 6.705, "b": 6.709, "c": 6.814, "alpha": 92.14, "beta": 94.38, "gamma": 94.02}, "sites": [["Ru", "2i", 0.0504, 0.4108, 0.238], ["Mo", "2i", 0.0845, 0.7625, 0.448], ["Mo", "2i", 0.2633, 0.4589, 0.5906], ["Se", "2i", 0.1222, 0.285, 0.8825], ["Se", "2i", 0.2304, 0.1311, 0.3809], ["Se", "2i", 0.2769, 0.7873, 0.7835], ["Se", "2i", 0.3705, 0.6265, 0.2716]], "relaxed_in": "r²SCAN", "starting_structure": "a calculated one from the Materials Project"}, "ground_state": {"method": "r²SCAN", "program": "dft", "energy_above_hull_meV_per_atom": 0, "magnetic_order": "none"}, "notes_on_the_results": {"notes": ["The undoped crystal's own electrons and holes change the coefficient by 10 μV/K or more up to 10¹⁸ per cm³ at 600 K and up to 10¹⁹ at 900 K, and the second set's often at heavier doping and lower temperature too. Those values hang on the gap, and on giving electrons and holes the same relaxation time. r²SCAN usually makes a gap too narrow. HSE06 gives these bands a gap of 0.85 eV.", "The bands have a gap of 0.53 eV, against a gap of 0.59 eV without spin–orbit coupling.", "Within 0.3 eV of their bottom, the conduction bands have minima at Γ (one valley).", "The undoped values hang on the gap, and the coefficient above all on the assumption that electrons and holes have the same relaxation time. At 300, 600 and 900 K the two sets disagree even in its sign, so the bands alone don't settle it. At 300 K they hold only for a perfect crystal, since a real one's defects can outnumber so few carriers.", "The highest power factor is sought among the dopings of 10¹⁷ to 10²¹ per cm³ that give the coefficient the carriers' own sign, and leave the Fermi level within 0.5 eV of the gap. At 300 K its coefficient is under 100 μV/K in size, so the carriers' own conduction of heat would leave a poor thermoelectric.", "The remaining notes are on the crystal's structure and ground state.", "At its size, the gap in r²SCAN is typically 20 to 40% too narrow, by our tests, and can be under half the real one."]}, "run_times": {"this_property": ["r²SCAN+SOC single point with band energies, 4 runs (14 atoms, 72 k-points): from 45 s (bands at 110 k-points) to 2.3 min (bands at 138 k-points) on 16 vCPUs, summing to 6.2 min.", "BoltzTraP2, band interpolation and Boltzmann transport (14 atoms, 11 bands, 395 irreducible k-points): 6 s on 4 vCPUs (AMD EPYC).", "BoltzTraP2, band interpolation and search for valleys (14 atoms, 11 bands, 395 irreducible k-points): 4 s on 4 vCPUs (AMD EPYC).", "Together these used 1.7 vCPU-hours."]}}